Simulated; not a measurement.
{"formula": "KZnAs", "space_group": "P-6m2", "property": "phonon spectrum", "method": {"name": "harmonic phonons by finite displacements in r²SCAN+rVV10", "program": "The DFT code for the forces and phonopy 4.13 for the interpolation, with our own scripts for the force constants and sums", "known_error": "In our tests of r²SCAN on insulators without moments, the highest optical frequency at Γ, without any longitudinal shift, was typically 1.3% from the measured one (91 crystals) and the entropy at 298 K 1.2% (62), with nine in ten within about 6 and 4%, but one soft polar mode was 30% too low."}, "notes": ["The force constants are from frozen waves at 4 distinct wavevectors, on a superlattice that is at least 8 Å across.", "The LO–TO splitting is from Born charges and ε∞ found by perturbation theory with r²SCAN.", "The optical frequencies at Γ are without the shift of the longitudinal modes.", "On a superlattice under 10 Å across the displacements may be off by 5% or more, since it has few of the long waves on which they rest.", "The sums over the modes are given whether or not the crystal survives to each temperature, and leave out anharmonicity and thermal expansion.", "An instability between the calculated wavevectors could be missed, as could a weak one to a uniform strain.", "The Debye temperature is that of a Debye spectrum with the same mean frequency, and can lie far from the usual one, which rests on the sound waves.", "The dispersion's lines are in the reciprocal axes of the conventional cell, and run from Γ up to the wave that doubles the primitive cell. A point with * is interpolated, which is least sure for the lowest branches, and can make a real mode imaginary. At ζ = 0 the longitudinal modes have their shift for that direction. On a superlattice under 10 Å across, a low mode with * can be off by half or more, as one was in our test of HfVGe.", "The remaining notes are on the crystal's structure and ground state.", "A real form can lie above another if it is made at high pressure or temperature. DFT can also misrank two forms, as r²SCAN puts rutile above anatase, and hcp Co above bcc."], "caution": "The crystal's structure or ground state is in some doubt; see the notes after the results.", "values": {"has_imaginary_modes": false, "highest_frequency_cm-1": 274, "optical_frequencies_at_gamma_cm-1": [101, 101, 104, 143, 248, 248], "highest_longitudinal_frequency_at_gamma_cm-1": 274, "frequencies_at_zone_boundary_cm-1": {"A": [46, 46, 79, 91, 91, 109, 160, 247, 247], "M": [63, 74, 96, 112, 127, 132, 194, 224, 246], "L": [70, 74, 98, 105, 118, 146, 188, 225, 244]}, "dispersion_cm-1": {"(ζ, 0, 0)": {"ζ = 0": [0, 0, 0, 101, 104, 107, 143, 248, 274], "ζ = 1/8*": [23, 28, 60, 101, 104, 111, 141, 247, 271], "ζ = 1/4*": [44, 52, 99, 106, 110, 124, 138, 247, 261], "ζ = 3/8*": [58, 68, 97, 109, 124, 134, 166, 242, 246], "ζ = 1/2": [63, 74, 96, 112, 127, 132, 194, 224, 246]}, "(ζ, ζ, 0)": {"ζ = 0": [0, 0, 0, 101, 104, 107, 143, 248, 274], "ζ = 1/6*": [49, 68, 103, 107, 116, 129, 137, 248, 256], "ζ = 1/4*": [61, 96, 110, 114, 120, 131, 170, 229, 249], "ζ = 1/3*": [63, 110, 117, 118, 123, 124, 193, 204, 250], "ζ = 1/2": [63, 74, 96, 112, 127, 132, 194, 224, 246]}, "(0, 0, ζ)": {"ζ = 0": [0, 0, 0, 101, 101, 108, 172, 248, 248], "ζ = 1/8*": [16, 16, 28, 100, 100, 108, 171, 248, 248], "ζ = 1/4*": [30, 30, 54, 97, 97, 109, 167, 247, 247], "ζ = 3/8*": [42, 42, 72, 93, 93, 109, 163, 247, 247], "ζ = 1/2": [46, 46, 79, 91, 91, 109, 160, 247, 247]}}, "density_of_states": {"bin_width_cm-1": 20, "percent_of_modes": [0, 1, 5, 13, 13, 20, 13, 7, 3, 3, 2, 4, 15, 1]}, "mean_frequency_cm-1": 137, "mean_frequency_by_element_cm-1": {"K": 114, "Zn": 152, "As": 146}, "debye_temperature_of_the_mean_frequency_K": 263, "widest_gap_cm-1": 8, "branch_groups": [{"branches": 7, "range_cm-1": [0, 194], "kinetic_energy_percent": {"K": 43, "Zn": 30, "As": 27}}, {"branches": 2, "range_cm-1": [202, 274], "kinetic_energy_percent": {"As": 55, "Zn": 44}}], "zero_point_energy_meV_per_atom": 25.5, "vibrational_free_energy_meV_per_atom": {"50 K": 25, "100 K": 19, "200 K": -4, "298 K": -39, "600 K": -189, "1000 K": -448}, "vibrational_entropy_J_per_K_mol_atoms": {"50 K": 5.1, "100 K": 14.9, "200 K": 29.3, "298 K": 38.6, "600 K": 55.7, "1000 K": 68.3}, "isochoric_heat_capacity_J_per_K_mol_atoms": {"50 K": 9.9, "100 K": 18.0, "200 K": 22.7, "298 K": 23.9, "600 K": 24.7, "1000 K": 24.8}, "isochoric_specific_heat_at_298_K_J_per_g_K": 0.399, "mean_on_site_force_constant_N_per_m": {"K": 31, "Zn": 107, "As": 122}, "rms_displacement_along_one_axis_at_298_K_Å": {"K": 0.135, "Zn": 0.106, "As": 0.116}, "rms_displacement_along_one_axis_at_0_K_Å": {"K": 0.064, "Zn": 0.047, "As": 0.047}, "rms_displacement_by_axis_at_298_K_Å": {"K": {"c": 0.128, "perpendicular to c": 0.139}, "Zn": {"c": 0.115, "perpendicular to c": 0.101}, "As": {"c": 0.152, "perpendicular to c": 0.092}}}, "structure": {"cell": {"a": 4.185, "c": 5.116}, "sites": [["K", "1a", 0, 0, 0], ["Zn", "1d", "1/3", "2/3", 0.5], ["As", "1f", "2/3", "1/3", 0.5]], "relaxed_in": "r²SCAN+rVV10", "starting_structure": "a calculated one from the Materials Project"}, "ground_state": {"method": "r²SCAN+rVV10", "program": "dft", "energy_above_hull_meV_per_atom": 10, "magnetic_order": "none"}, "notes_on_the_results": {"notes": ["The zone's boundary is listed only where a wave doubles the cell. The softest mode there has 53% of its kinetic energy on As and 47% on Zn, and moves the atoms mostly perpendicular to c.", "The remaining notes are on the crystal's structure and ground state.", "The crystal lies 10 meV per atom above another structure of this formula, a measured one (COD 7221178) in space group P6_3/mmc.", "At its size, the gap in r²SCAN+rVV10 is typically 20 to 40% too narrow, by our tests, and can be under half the real one."]}, "run_times": {"this_property": ["r²SCAN+rVV10 single point, 7 runs (3 atoms, 800 k-points): 8 to 21 s each on 4 vCPUs (AMD EPYC), summing to 2.1 min.", "r²SCAN+rVV10 single point, 8 runs (6 atoms, 400 k-points): 11 to 16 s each on 16 vCPUs (AMD EPYC), summing to 1.8 min.", "r²SCAN DFPT permittivity and Born charges with their ground state (3 atoms, 384 k-points, 800-point k-mesh for the density and further k-points of its own for the field's response): 52 s on 4 vCPUs (AMD EPYC).", "phonopy, phonon spectrum and thermal properties from given force constants (3 atoms): 2 s on 4 vCPUs (AMD EPYC).", "phonopy, phonon density of states from given force constants (3 atoms): 2 s on 4 vCPUs (AMD EPYC).", "phonopy, phonon dispersion from given force constants (3 atoms): 2 s on 4 vCPUs (AMD EPYC).", "Together these used 41 vCPU-minutes."]}}